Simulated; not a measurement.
{"formula": "La2Zn3In", "space_group": "Fmmm", "property": "relaxed structure and formation energy", "method": {"name": "r²SCAN", "program": "dft", "known_error": "On alloys and other crystals with few anions or none in our tests, it missed measured formation enthalpies by 0.05 eV per atom and volumes by 1.5% on average. Its competing phases and elements may have used any of our builds. Put on one zero, their energies agreed within 0.13 meV per atom in nine of ten, but about one magnetic run in fifty ended in another state."}, "notes": ["A learned potential took the relaxation's first steps, and DFT finished it. No distortion of lower symmetry was looked for, except any that an order of spins or orbitals brings, so the crystal may be unstable against one.", "The hull is built from a list of measured and predicted phases of these elements, in the same method. Most of those were relaxed by a learned potential and then loosely by DFT, which in a few left the potential's cell as it was.", "The states at the Fermi level are averaged over about 0.1 eV.", "A label such as La1 counts that element's sites, in the structure's order.", "The formation energy is relative to double hcp La, hcp Zn and tetragonal In.", "Our list of phases has no other structure of this formula, so none was compared."], "caution": "Some of these results are doubtful; see the notes after them.", "values": {"formation_energy_eV_per_atom": -0.458, "energy_above_hull_meV_per_atom": 42, "cohesive_energy_eV_per_atom": 2.9, "band_gap_eV": 0.0, "states_at_fermi_level_per_eV_per_atom": 0.68, "unenhanced_sommerfeld_coefficient_mJ_per_K2_per_mol_of_atoms": 1.6, "density_g_per_cm3": 6.61, "volume_Å3_per_atom": 24.65, "magnetic_order": "ferromagnetic", "kind_of_order_is_decided_in_this_method": false, "net_moment_μB_per_formula_unit": 0.57, "dimensions_of_bonding": 3, "is_polar": false, "nearest_neighbours_Å": {"Zn–Zn": 2.61, "Zn–In": 2.73, "La–Zn": 3.24, "La–In": 3.35}, "neighbours": {"La1": "4 In at 3.35 Å, 8 Zn (4 at 3.35 and 4 at 3.36 Å) and 2 La at 3.91 Å", "La2": "10 Zn (6 at 3.24 and 4 at 3.39 Å), 2 In at 3.36 Å and 1 La at 3.73 Å", "Zn1": "2 Zn at 2.66 Å, 1 In at 2.78 Å and 6 La (2 at 3.24 and 4 at 3.35 Å)", "Zn2": "2 Zn at 2.61 and 2.66 Å, 1 In at 2.73 Å and 6 La (2 at 3.24, 2 at 3.36 and 2 at 3.39 Å)", "In": "3 Zn (2 at 2.73 and 1 at 2.78 Å) and 6 La (4 at 3.35 and 2 at 3.36 Å)"}, "lowest_mixture_of_other_formulas": [{"formula": "LaZn2", "space_group": "Imma", "share_of_atoms": 0.5, "formation_energy_eV_per_atom": -0.4, "structure_is_from": "the Materials Project"}, {"formula": "LaZnIn", "space_group": "P6_3mc", "share_of_atoms": 0.5, "formation_energy_eV_per_atom": -0.6, "structure_is_from": "our own calculations"}], "energy_above_that_mixture_meV_per_atom": 42}, "structure": {"cell": {"a": 7.827, "b": 9.349, "c": 16.172}, "sites": [["La", "8f", 0.25, 0.25, 0.25], ["La", "8g", 0.2386, 0, 0], ["Zn", "8i", 0, 0, 0.1634], ["Zn", "16m", 0, 0.2462, 0.0807], ["In", "8i", 0, 0, 0.3355]], "relaxed_in": "r²SCAN", "before_relaxation": {"source": "a calculated one from the Alexandria database", "space_group": "Fmmm", "cell": {"a": 7.667, "b": 9.465, "c": 16.365}, "sites": [["La", "8f", 0.25, 0.25, 0.25], ["La", "8g", 0.2373, 0, 0], ["Zn", "8i", 0, 0, 0.1639], ["Zn", "16m", 0, 0.2468, 0.0808], ["In", "8i", 0, 0, 0.3357]]}}, "notes_on_the_results": {"notes": ["The magnetic order is undecided, since the lowest states are too close to rank with confidence. DFT often gives a metal weak moments that the real one lacks, so this one's may not be real."]}, "run_times": {"relaxation_and_ground_state": ["The learned potential PET-MAD, first guess at the structure, which DFT may not use (12 atoms): 14 s on 4 vCPUs (AMD EPYC).", "r²SCAN single point, 5 runs (12 atoms): from 14 s (128 k-points, light settings) to 68 s (128 k-points, spin-polarised, light settings) on 4 vCPUs (AMD EPYC), summing to 2.8 min.", "r²SCAN single point, 8 runs: from 8 s (12 atoms, 297 k-points) to 50 s (12 atoms, 128 k-points, spin-polarised, light settings) on 16 vCPUs (AMD EPYC), summing to 2.8 min.", "r²SCAN relaxation, 5 runs (12 atoms): from 11 s (128 k-points, 4 steps) to 35 s (297 k-points, spin-polarised, 5 steps) on 16 vCPUs (AMD EPYC), summing to 1.8 min.", "r²SCAN single point with band energies (12 atoms, 297 k-points, bands at 137 k-points, spin-polarised): 46 s on 16 vCPUs (AMD EPYC).", "Together these used 98 vCPU-minutes."]}}